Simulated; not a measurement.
{"series": "Ions by the loss of Me-amd from MMe3(Me-amd), in the gas", "what_changes": "the central atom, M", "about": "These values are gathered from the members' own records, and the series may have further members that aren't given here. A pair of members is compared in the methods that have both. The methods disagree on it if two put it in opposite orders, each by more than any stated margin, and it's otherwise too close to tell if one is within that margin. Signs are counted likewise. A percentage is null where the mean size is within the margin. Agreement between methods doesn't show that they're right.", "quantities": [{"quantity": "the threshold at 0 K of dissociative attachment, with the electron on what is lost, in eV", "methods_and_checks": ["A threshold is the least energy that an electron has to bring for the parts at rest, with no barrier or resonance calculated, and a negative one means that the step gives out energy. Single points in PySCF, in a triple-zeta basis with diffuse functions (quadruple zeta for CCSD(T)), on ωB97X-D3(BJ) structures, with a shared spin–orbit shift and, unless the value is vertical, zero-point energy. A member may never have been made. Each ion has the lowest form that any start reached. Other isomers weren't searched for, and may lie lower. Thresholds of attachment aren't checked against measurements."], "members": [{"member": "e⁻ + SiMe3(Me-amd) → SiMe3 + Me-amd⁻", "ωB97M-V": 2.51, "PBE0-D3(BJ)": 2.31, "r²SCAN-D4": 2.17, "B2GP-PLYP-D3(BJ)": 2.41}, {"member": "e⁻ + GeMe3(Me-amd) → GeMe3 + Me-amd⁻", "ωB97M-V": 1.71, "PBE0-D3(BJ)": 1.67, "r²SCAN-D4": 1.53, "B2GP-PLYP-D3(BJ)": 1.77}, {"member": "e⁻ + SnMe3(Me-amd) → SnMe3 + Me-amd⁻", "ωB97M-V": 1.46, "PBE0-D3(BJ)": 1.42, "r²SCAN-D4": 1.3, "B2GP-PLYP-D3(BJ)": 1.51}], "agreement": {"margin": 0.05, "all methods": {"on_each_member's_sign": {"agree": 3, "disagree": 0}, "on_each_pair's_order": {"agree": 3, "disagree": 0}}, "PBE0-D3(BJ) against ωB97M-V": {"on_each_member's_sign": {"agree": 3, "disagree": 0}, "on_each_pair's_order": {"agree": 3, "disagree": 0}, "mean_difference": -0.0933, "mean_absolute_difference_as_percent_of_the_mean_size": 4.9, "mean_absolute_difference_in_changes_between_members_as_percent_of_their_mean_size": 15.2}, "r²SCAN-D4 against ωB97M-V": {"on_each_member's_sign": {"agree": 3, "disagree": 0}, "on_each_pair's_order": {"agree": 3, "disagree": 0}, "mean_difference": -0.227, "mean_absolute_difference_as_percent_of_the_mean_size": 12.0, "mean_absolute_difference_in_changes_between_members_as_percent_of_their_mean_size": 17.1}, "B2GP-PLYP-D3(BJ) against ωB97M-V": {"on_each_member's_sign": {"agree": 3, "disagree": 0}, "on_each_pair's_order": {"agree": 3, "disagree": 0}, "mean_difference": 0.00333, "mean_absolute_difference_as_percent_of_the_mean_size": 3.7, "mean_absolute_difference_in_changes_between_members_as_percent_of_their_mean_size": 15.2}}}, {"quantity": "the threshold at 0 K of dissociative ionisation, in eV", "methods_and_checks": ["A threshold is the least energy that an electron has to bring for the parts at rest, with no barrier or resonance calculated, and a negative one means that the step gives out energy. Single points in PySCF, in a triple-zeta basis with diffuse functions (quadruple zeta for CCSD(T)), on ωB97X-D3(BJ) structures, with a shared spin–orbit shift and, unless the value is vertical, zero-point energy. A member may never have been made. Each ion has the lowest form that any start reached. Other isomers weren't searched for, and may lie lower. The check that follows covers only the members that are marked as within it. On 16 measured thresholds of dissociative ionisation (of halomethanes, three hydrides and three carbonyls), ωB97M-V is off by a mean of 0.25 eV (2.1%), which passes the limit of 3% that was set beforehand, as do its trends."], "members": [{"member": "e⁻ + SiMe3(Me-amd) → SiMe3⁺ + Me-amd + 2 e⁻", "ωB97M-V": 10.24, "PBE0-D3(BJ)": 10.12, "r²SCAN-D4": 10.03, "B2GP-PLYP-D3(BJ)": 10.35}, {"member": "e⁻ + GeMe3(Me-amd) → GeMe3⁺ + Me-amd + 2 e⁻", "ωB97M-V": 9.63, "PBE0-D3(BJ)": 9.5, "r²SCAN-D4": 9.46, "B2GP-PLYP-D3(BJ)": 9.8}, {"member": "e⁻ + SnMe3(Me-amd) → SnMe3⁺ + Me-amd + 2 e⁻", "ωB97M-V": 9.45, "PBE0-D3(BJ)": 9.29, "r²SCAN-D4": 9.27, "B2GP-PLYP-D3(BJ)": 9.58}], "agreement": {"margin": 0.05, "all methods": {"on_each_member's_sign": {"agree": 3, "disagree": 0}, "on_each_pair's_order": {"agree": 3, "disagree": 0}}, "PBE0-D3(BJ) against ωB97M-V": {"on_each_member's_sign": {"agree": 3, "disagree": 0}, "on_each_pair's_order": {"agree": 3, "disagree": 0}, "mean_difference": -0.137, "mean_absolute_difference_as_percent_of_the_mean_size": 1.4, "mean_absolute_difference_in_changes_between_members_as_percent_of_their_mean_size": 5.1}, "r²SCAN-D4 against ωB97M-V": {"on_each_member's_sign": {"agree": 3, "disagree": 0}, "on_each_pair's_order": {"agree": 3, "disagree": 0}, "mean_difference": -0.187, "mean_absolute_difference_as_percent_of_the_mean_size": 1.9, "mean_absolute_difference_in_changes_between_members_as_percent_of_their_mean_size": 5.1}, "B2GP-PLYP-D3(BJ) against ωB97M-V": {"on_each_member's_sign": {"agree": 3, "disagree": 0}, "on_each_pair's_order": {"agree": 3, "disagree": 0}, "mean_difference": 0.137, "mean_absolute_difference_as_percent_of_the_mean_size": 1.4, "mean_absolute_difference_in_changes_between_members_as_percent_of_their_mean_size": 7.6}}}, {"quantity": "the threshold at 0 K of dissociative attachment, with the electron on what remains, in eV", "methods_and_checks": ["A threshold is the least energy that an electron has to bring for the parts at rest, with no barrier or resonance calculated, and a negative one means that the step gives out energy. Single points in PySCF, in a triple-zeta basis with diffuse functions (quadruple zeta for CCSD(T)), on ωB97X-D3(BJ) structures, with a shared spin–orbit shift and, unless the value is vertical, zero-point energy. A member may never have been made. Each ion has the lowest form that any start reached. Other isomers weren't searched for, and may lie lower. Thresholds of attachment aren't checked against measurements."], "members": [{"member": "e⁻ + SiMe3(Me-amd) → SiMe3⁻ + Me-amd", "ωB97M-V": 3.27, "PBE0-D3(BJ)": 3.17, "r²SCAN-D4": 3.05, "B2GP-PLYP-D3(BJ)": 3.42}, {"member": "e⁻ + GeMe3(Me-amd) → GeMe3⁻ + Me-amd", "ωB97M-V": 2.18, "PBE0-D3(BJ)": 2.14, "r²SCAN-D4": 1.97, "B2GP-PLYP-D3(BJ)": 2.39}, {"member": "e⁻ + SnMe3(Me-amd) → SnMe3⁻ + Me-amd", "ωB97M-V": 1.58, "PBE0-D3(BJ)": 1.52, "r²SCAN-D4": 1.36, "B2GP-PLYP-D3(BJ)": 1.72}], "agreement": {"margin": 0.05, "all methods": {"on_each_member's_sign": {"agree": 3, "disagree": 0}, "on_each_pair's_order": {"agree": 3, "disagree": 0}}, "PBE0-D3(BJ) against ωB97M-V": {"on_each_member's_sign": {"agree": 3, "disagree": 0}, "on_each_pair's_order": {"agree": 3, "disagree": 0}, "mean_difference": -0.0667, "mean_absolute_difference_as_percent_of_the_mean_size": 2.8, "mean_absolute_difference_in_changes_between_members_as_percent_of_their_mean_size": 3.6}, "r²SCAN-D4 against ωB97M-V": {"on_each_member's_sign": {"agree": 3, "disagree": 0}, "on_each_pair's_order": {"agree": 3, "disagree": 0}, "mean_difference": -0.217, "mean_absolute_difference_as_percent_of_the_mean_size": 9.2, "mean_absolute_difference_in_changes_between_members_as_percent_of_their_mean_size": 0.6}, "B2GP-PLYP-D3(BJ) against ωB97M-V": {"on_each_member's_sign": {"agree": 3, "disagree": 0}, "on_each_pair's_order": {"agree": 3, "disagree": 0}, "mean_difference": 0.167, "mean_absolute_difference_as_percent_of_the_mean_size": 7.1, "mean_absolute_difference_in_changes_between_members_as_percent_of_their_mean_size": 4.1}}}]}